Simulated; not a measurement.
{"formula": "MgCuIn2", "space_group": "Cmcm", "property": "electric field gradients and quadrupole couplings", "method": {"name": "r²SCAN", "program": "dft", "known_error": "In our tests on 74 crystals, 83 quadrupole couplings of various elements lay typically 10% from the measured ones, and within 25% four times in five, though small ones can be far off."}, "notes": ["The gradients are for atoms at rest. Vzz is the tensor's principal value of largest size. A coupling is the size of eQVzz/h, for the isotope's tabulated quadrupole moment Q (Stone, IAEA, INDC(NDS)-0833, 2021).", "Spin–orbit coupling is left out, which can move the gradients at and beside In. In our tests it moved some heavy elements' by next to nothing, and Bi's in Bi₂Se₃ by over half."], "caution": "Some of these results are doubtful; see the notes after them.", "values": {"sites": {"Mg": {"Vzz_1e21_V_per_m2": -1.2, "asymmetry": 0.93, "isotope": "25Mg", "quadrupole_coupling_size_MHz": 5.79, "highest_NQR_line_MHz": 1.55}, "Cu": {"Vzz_1e21_V_per_m2": -0.5, "asymmetry": 0.81, "Vzz_axis": "along a", "isotope": "63Cu", "quadrupole_coupling_size_MHz": 2.65, "highest_NQR_line_MHz": 1.46}, "In": {"Vzz_1e21_V_per_m2": 3.7, "asymmetry": 0.62, "isotope": "115In", "quadrupole_coupling_size_MHz": 69.0, "highest_NQR_line_MHz": 11.1}}}, "structure": {"cell": {"a": 4.245, "b": 9.926, "c": 7.631}, "sites": [["Mg", "4c", 0, 0.0647, 0.25], ["Cu", "4c", 0, 0.7825, 0.25], ["In", "8f", 0, 0.3582, 0.0507]], "relaxed_in": "r²SCAN", "starting_structure": "a calculated one from the Alexandria database"}, "ground_state": {"method": "r²SCAN", "program": "dft", "energy_above_hull_meV_per_atom": 20, "magnetic_order": "none"}, "notes_on_the_results": {"notes": ["At Cu, a coarser mesh of k-points changes the gradient by 7%.", "By Löwdin's projections, Cu's d orbitals hold 9.76 electrons, and dxy + dx²−y² − (dxz + dyz)/2 − dz² is +0.01, with z along the axis of Vzz. These counts move charge from anions to cations, so they compare only between sites with like neighbours, and to about 0.03 electron. A positive imbalance makes Vzz more positive, but uneven p orbitals, which aren't counted, often outweigh it.", "At Mg and In, a coarser mesh of k-points may change the gradient by up to a quarter, or by 0.04 × 10²¹ V/m² where it is small.", "Where the asymmetry is near 1, Vzz's sign and axis say little.", "The remaining notes are on the crystal's structure and ground state.", "The crystal's relaxation began in space group P2_1/m with 8 atoms in the primitive cell, and ended within 0.03 Å of the higher symmetry of space group Cmcm."]}, "run_times": {"this_property": ["r²SCAN single point with electric field gradients, 2 runs (8 atoms): 13 s (1,176 k-points) and 31 s (2,560 k-points) on 16 vCPUs (AMD EPYC).", "r²SCAN single point (8 atoms, 540 k-points): 14 s on 16 vCPUs (AMD EPYC).", "Together these used 15 vCPU-minutes."]}}